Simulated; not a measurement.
{"formula": "TlCeZnTe3", "space_group": "Cmcm", "property": "band gap", "method": {"name": "HSE06, without phonons or spin–orbit coupling", "program": "dft", "known_error": "We have no test on such magnets, and in our tests on 44 magnetic insulators of 3d metals HSE06 missed the measured gap by 0.7 eV on average."}, "notes": ["Whether the gap is direct is judged in the zone of the magnetic cell, which is twice as large as the crystal's primitive cell and folds its bands.", "Spin–orbit coupling, which is left out, splits a partly filled f shell, and may change this gap markedly.", "The remaining notes are on the crystal's structure and ground state.", "r²SCAN leaves the 4f electron of trivalent Ce at the Fermi level, which can make an insulator a metal. A partly filled 4f shell has several states in r²SCAN, and a calculation can end in one that is up to 0.1 eV per atom above the lowest.", "r²SCAN+rVV10 can choose the wrong magnetic order, or give one to a crystal that really has none."], "structure": {"cell": {"a": 4.439, "b": 15.084, "c": 11.913}, "sites": [["Tl", "4c", 0, 0.2462, 0.25], ["Ce", "4a", 0, 0, 0], ["Zn", "4c", 0, 0.5364, 0.25], ["Te", "4c", 0, 0.9276, 0.25], ["Te", "8f", 0, 0.3601, 0.5703]], "relaxed_in": "r²SCAN+rVV10", "starting_structure": "a calculated one from the Open Quantum Materials Database"}, "values": {"band_gap_eV": 2.24, "gap_type": "direct", "least_direct_gap_eV": 2.24, "band_gap_with_spin_orbit_eV": null}, "ground_state": {"method": "r²SCAN+rVV10", "program": "dft", "energy_above_hull_meV_per_atom": 25, "band_gap_eV": 1.01, "band_gap_with_spin_orbit_eV": 0.93, "magnetic_order": "antiferromagnetic"}, "notes_on_the_results": {"notes": ["HSE06 with spin–orbit coupling isn't set up here for magnets. The change that the coupling makes in r²SCAN+rVV10 would leave a gap of 2.16 eV, but what it does to this partly filled shell there needn't hold in HSE06."]}, "run_times": {"this_property": ["HSE06 single point with band energies (24 atoms, 12 k-points, bands at 6 k-points, spin-polarised): 23 min on 32 vCPUs (Intel Xeon)."]}}